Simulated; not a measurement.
{"formula": "Na3Sc3CrSe8", "space_group": "R-3m", "property": "magnetic ground state among collinear orders", "method": {"name": "r²SCAN", "program": "dft", "known_error": "On metals of V to Ni other than oxides and halides in our tests, it told rightly whether a magnet has a net moment or is an antiferromagnet in 82 of 96, made strong magnets' net moments 14% too large on average, and gave moments to 13 of 22 that have no magnetic order. Its competing phases and elements may have used any of our builds. Put on one zero, their energies agreed within 0.13 meV per atom in nine of ten, but about one magnetic run in fifty ended in another state."}, "notes": ["The moments are spins alone, and a site's is that within a sphere whose radius is about 0.4 of its atom's shortest bond.", "A label such as Se2 counts that element's sites, in the structure's order.", "Plain r²SCAN's moments in the antiferromagnetic metals that we tested were about right where the measured ones are large, but 1 to 2 μB too high where those are about 2 μB or less. Plain r²SCAN also gives moments, small or large, to many metals that have no magnetic order.", "Without a U, r²SCAN can turn an insulating sulfide or selenide with moments into a metal, as r²SCAN did GaV₄S₈ in our tests, though most such metals had no gap in HSE06 either."], "caution": "Some of these results are doubtful; see the notes after them.", "structure": {"cell": {"a": 7.615, "c": 21.247}, "sites": [["Na", "9d", 0.5, 0, 0.5], ["Sc", "9e", 0.5, 0, 0], ["Cr", "3a", 0, 0, 0], ["Se", "6c", 0, 0, 0.2597], ["Se", "18h", 0.1601, 0.8399, 0.0705]], "relaxed_in": "r²SCAN", "starting_structure": "a calculated one from the Alexandria database"}, "values": {"magnetic_order": "antiferromagnetic", "kind_of_order_is_decided_in_this_method": false, "net_moment_μB_per_formula_unit": 0.0, "site_moments_μB": {"Cr": [2.89, -2.89], "Se2": [0.06, -0.06]}, "list_of_orders": [{"order": "the ground state's order (spins opposed in none of the Cr–Cr pairs at 7.61 Å and all at 8.34 Å)", "energy_meV_per_magnetic_atom": -0.3}, {"order": "parallel spins", "energy_meV_per_magnetic_atom": 0}, {"order": "spins opposed in 2/3 of the Cr–Cr pairs at 7.61 Å and 2/3 at 8.34 Å", "energy_meV_per_magnetic_atom": 1.6}, {"order": "spins opposed in 2/3 of the Cr–Cr pairs at 7.61 Å and 1/3 at 8.34 Å", "energy_meV_per_magnetic_atom": 1.7}]}, "ground_state": {"method": "r²SCAN", "program": "dft", "energy_above_hull_meV_per_atom": 50}, "notes_on_the_results": {"notes": ["By their coarse meshes of k-points, the list's energies can be several meV off.", "The magnetic order is undecided, since the lowest states are too close to rank with confidence. One of them has a net moment of 2.6 μB per formula unit, and the values are for another. Spins are parallel out to 7.61 Å, and opposed in all of the Cr–Cr pairs at 8.34 Å and in all at 11.29 Å. The spins form alternating (001) layers, 7.1 Å apart. With its spins parallel, the net moment is 2.65 μB per formula unit, which counts the spin outside the spheres too.", "This is the lowest state found from seven collinear starts. The list's distances and energies, per Cr, are from rougher runs with fewer k-points, on the structure relaxed from parallel spins. With the full k-points, and relaxed only where that promised a gain, this state lies 0.4 meV per Cr below parallel spins. Relaxing this order promised next to no gain, so its structure is the one to which the parallel start relaxed. The list leaves out the state without moments, which lies at +2136.", "The ground state's Fermi level lies about 0.4 eV below a gap of about 1.4 eV, with 2 holes between them for every 30 atoms."]}}